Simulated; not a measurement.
{"formula": "Zr2V3Ru", "space_group": "P6_3/mmc", "property": "surface energy and work function", "of": {"face": "(1 0 -1 1)", "terminations": ["ZrV, with Ru at 0.39 Å beneath it as cut", "Zr, with 2 V at 0.58 Å beneath it as cut"]}, "method": {"name": "r²SCAN on a slab", "program": "dft", "known_error": "In our r²SCAN tests on four faces of Fe and Ni, work functions were 0.25 to 1.0 eV too low, and Fe's mean surface energy matched measurement; other magnets' are untested."}, "notes": ["The slab was started in the crystal's magnetic order, and no other was tried at the face.", "The surface stress is rough: in our test on one face of a metal, it went from 0.8 to 1.9 N/m with the mesh and the thickness.", "The moments are sizes, for each element's outermost atoms, however deep those lie. Each is within a sphere whose radius is about 0.4 of its atom's shortest bond, so a change in that bond at the face changes the value by that alone.", "The slab's two sides differ, so its energy and stress are their means, and any pair of numbers is in the order of the terminations.", "The slab is bare and stoichiometric. A learned potential (PET-OMat) chose its cut and starting positions, from which r²SCAN relaxed it, with its middle held. A reconstruction may have been missed, and no other thickness was tried.", "The remaining notes are on the crystal's structure and ground state.", "A real form can lie above another if it is made at high pressure or temperature. DFT can also misrank two forms, as r²SCAN puts rutile above anatase, and hcp Co above bcc."], "caution": "The crystal's structure or ground state is in some doubt; see the notes after the results.", "values": {"mean_surface_energy_J_per_m2": 2.53, "work_function_eV": [3.76, 3.76], "mean_tensile_surface_stress_averaged_over_directions_N_per_m": 0.8, "outer_atoms_move_out_from_slab_middle_A": [{"Zr": -0.1, "V": -0.1}, {"Zr": -0.17}], "moment_within_spheres_of_topmost_atoms_μB": [{"V": 1.9}, {"V": 1.81}], "their_moment_within_spheres_in_the_crystal_μB": [{"V": 0.39}, {"V": {"least": 0, "greatest": 0.39}}]}, "structure": {"cell": {"a": 5.286, "c": 8.177}, "sites": [["Zr", "4f", "1/3", "2/3", 0.0597], ["V", "6h", 0.8314, 0.6628, 0.25], ["Ru", "2a", 0, 0, 0]], "relaxed_in": "r²SCAN", "starting_structure": "a calculated one from the Materials Project", "slab": {"atoms": 36, "thickness_A": 12.0, "surface_cell": {"a": 5.29, "b": 9.74, "gamma": 105.8}}}, "ground_state": {"method": "r²SCAN", "program": "dft", "energy_above_hull_meV_per_atom": 11, "magnetic_order": "antiferromagnetic", "kind_of_order_is_decided_in_this_method": false}, "notes_on_the_results": {"notes": ["The cut breaks 26.2 Zr–V (2.95 to 3.07 Å), 12.1 Zr–Ru (3.09 Å), 8.1 V–V (2.61 to 2.67 Å), 6.1 V–Ru (2.56 Å) and 6.1 Zr–Zr (3.11 to 3.20 Å) bonds per nm², for the two new faces together.", "Another cut of this face gives 2.51 J/m².", "The remaining notes are on the crystal's structure and ground state.", "The crystal lies 11 meV per atom above another structure of this formula, one built by analogy with a form of Zr₂V₃Fe, in space group R-3m.", "The magnetic order is undecided, since the lowest states are too close to rank with confidence. DFT often gives a metal weak moments that the real one lacks, so this one's may not be real."]}, "run_times": {"this_property": ["The learned potential PET-OMat, first guess at the structure, which DFT may not use (12 atoms): 10 s on 4 vCPUs (Intel Xeon).", "The learned potential PET-OMat, screening and relaxations of candidate slabs, 3 runs (at most 96 atoms): from 51 s (1 face) to 3.3 min (12 faces) on 16 vCPUs (AMD EPYC), summing to 5.5 min.", "r²SCAN relaxation in a fixed cell, 6 runs (spin-polarised, cell with vacuum): from 2.9 min (36 atoms, 35 k-points, 6 steps) to 13 min (48 atoms, 28 k-points, 16 steps) on 16 vCPUs (AMD EPYC), summing to 43 min.", "r²SCAN single point, 11 runs (spin-polarised): from 51 s (12 atoms, 968 k-points) to 15 min (24 atoms, 528 k-points) on 16 vCPUs (AMD EPYC), summing to 61 min.", "Together these used 29 vCPU-hours.", "These runs were for 6 cuts of its faces together."]}}